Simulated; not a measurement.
{"formula": "La6SbO12", "space_group": "R-3", "property": "Mössbauer parameters", "of": {"nucleus": "121Sb"}, "method": {"name": "r²SCAN", "program": "dft", "known_error": "In our tests its isomer shifts missed 16 measured ones by 0.5 mm/s on average, and its quadrupole couplings missed 83 measured ones of various elements, three of them Sb's, by 10% in the median."}, "notes": ["The parameters are for atoms at rest. Velocities are for the γ ray of 37.13 keV. The coupling is eQVzz, for the ground level's tabulated quadrupole moment Q of −543 mb (Stone, IAEA, INDC(NDS)-0833, 2021).", "The hyperfine field rests on the calculated magnetic order, leaves out its orbital and dipolar parts, and isn't given as a value. At Sb in Pd₂MnSb it was 15% too large (Phys. Rev. C 13, OSTI 7362589).", "The isomer shift is against InSb, from the density at the nucleus by a straight line that is fitted to the measured shifts of 16 sites. In our tests that line put InSb itself at +0.47 mm/s, and not at zero. How well it ranks similar crystals hasn't been tested.", "Spin–orbit coupling is left out, which can move the gradients at and beside Sb. In our tests it moved some heavy elements' by next to nothing, and Bi's in Bi₂Se₃ by over half.", "The gradients are those of the magnetic state, whose order, uneven filling of the orbitals or slight distortion can give a site a gradient or an asymmetry that the structure's symmetry forbids.", "The remaining notes are on the crystal's structure and ground state.", "Without a U, r²SCAN can turn an insulating oxide or halide with moments into a metal.", "r²SCAN can give a metal moments that are too large, or that the real one lacks, and can choose the wrong order."], "caution": "The crystal's structure or ground state is in some doubt; see the notes after the results.", "structure": {"cell": {"a": 10.362, "c": 9.907}, "sites": [["La", "18f", 0.051, 0.2581, 0.6534], ["Sb", "3a", 0, 0, 0], ["O", "18f", 0.0383, 0.2275, 0.4043], ["O", "18f", 0.0419, 0.1835, 0.8929]], "relaxed_in": "r²SCAN", "starting_structure": "a calculated one from the Alexandria database"}, "values": {"sites": {"Sb": {"isomer_shift_mm_per_s": 7.55, "quadrupole_coupling_mm_per_s": -2.39, "Vzz_1e21_V_per_m2": 5.44, "asymmetry": 0, "Vzz_axis": "along c", "contact_hyperfine_field_T": null}}}, "ground_state": {"method": "r²SCAN", "program": "dft", "energy_above_hull_meV_per_atom": 49, "magnetic_order": "ferromagnetic", "kind_of_order_is_decided_in_this_method": false}, "notes_on_the_results": {"notes": ["At Sb the calculation gives a contact hyperfine field of −2.3 T, counted as positive along the crystal's net spin moment.", "By Löwdin's projections, Sb's valence shell holds 1.02 s and 1.78 p electrons, of which the p orbital along the axis of Vzz holds 0.59 electrons, and the two across it 0.60 each on average. These counts move charge from anions to cations, so they compare only between sites with like neighbours, and to about 0.03 electron. In our tests an imbalance of under 0.2 electron followed the gradient poorly. In a few test crystals an s electron was worth about −19 mm/s of shift, and a p electron +1.", "The remaining notes are on the crystal's structure and ground state.", "The magnetic order is undecided, since no order with opposed spins was tried.", "The ground state's Fermi level lies less than 0.1 eV below a gap of about 4.1 eV, with 1 hole between them for every 19 atoms."]}, "run_times": {"this_property": ["r²SCAN single point with electric field gradients, 2 runs (19 atoms, spin-polarised): 42 s (320 k-points) and 98 s (686 k-points) on 16 vCPUs (AMD EPYC).", "r²SCAN single point (19 atoms, 320 k-points, spin-polarised): 47 s on 16 vCPUs (AMD EPYC).", "Together these used 50 vCPU-minutes."]}}